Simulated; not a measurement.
{"formula": "C13H12Cl2O6Zn", "space_group": "P-1", "property": "Bader charges", "method": {"name": "r²SCAN+rVV10, with Bader's analysis of the density", "program": "our DFT code", "known_error": "In our tests on over 100 crystals, our DFT code's and VASP's mean charges of an element differed by 0.01 e in the median, and by about 0.3 e at most, in perchlorates, where our DFT code's match a calculation with all the electrons."}, "notes": ["Sites are numbered by element in the order of the structure's list, and are given only where an element's atoms differ by 0.05 e or more.", "A Bader charge is not an oxidation state: in a salt it's usually smaller, and in an alloy it also counts how the atoms share the space.", "Our own script averages the atoms' charges, and gives any maximum of the density on a bond between two like atoms of a non-metal or metalloid to those atoms.", "The remaining notes are on the crystal's structure and ground state.", "In a crystal of molecules, the gap in r²SCAN+rVV10 was typically 35 to 45% narrower than by G₀W₀ in our tests."], "caution": "The crystal's structure or ground state is in some doubt; see the notes after the results.", "values": {"mean_charges_e": {"Zn": 1.36, "H": 0.1, "C": 0.41, "O": -1.22, "Cl": -0.25}, "charges_of_unlike_sites_e": {"H1": 0.05, "H2": 0.18, "H3": 0.14, "H4": 0.13, "H5": 0.07, "H6": 0.06, "H7": 0.12, "H8": 0.05, "H9": 0.1, "H10": 0.04, "H11": 0.18, "H12": 0.05, "C1": 0.2, "C2": 0.71, "C3": -0.01, "C4": 0.82, "C5": 0.48, "C6": 0.49, "C7": 0.02, "C8": 0.01, "C9": 0.5, "C10": 0.78, "C11": 0.01, "C12": 0.8, "C13": 0.47, "O1": -1.25, "O2": -1.22, "O3": -1.24, "O4": -1.18, "O5": -1.19, "O6": -1.22}, "mean_basin_volumes_Å3": {"Zn": 10.3, "H": 6.2, "C": 9.1, "O": 14.8, "Cl": 31.3}}, "structure": {"cell": {"a": 7.297, "b": 7.479, "c": 14.488, "alpha": 104.85, "beta": 97.55, "gamma": 105.33}, "sites": [["Zn", "2i", 0.0977, 0.0174, 0.106], ["H", "2i", 0.0025, 0.511, 0.2085], ["H", "2i", 0.0381, 0.1563, 0.7092], ["H", "2i", 0.0537, 0.7615, 0.6868], ["H", "2i", 0.0854, 0.0117, 0.5996], ["H", "2i", 0.2079, 0.4478, 0.2475], ["H", "2i", 0.2304, 0.6962, 0.2579], ["H", "2i", 0.2357, 0.846, 0.8602], ["H", "2i", 0.317, 0.2791, 0.4455], ["H", "2i", 0.352, 0.5266, 0.8704], ["H", "2i", 0.3985, 0.0886, 0.4661], ["H", "2i", 0.4687, 0.8196, 0.0199], ["H", "2i", 0.4424, 0.6703, 0.4881], ["C", "2i", 0.101, 0.1568, 0.6453], ["C", "2i", 0.125, 0.3511, 0.0366], ["C", "2i", 0.1592, 0.5459, 0.2127], ["C", "2i", 0.1773, 0.3484, 0.9438], ["C", "2i", 0.2009, 0.5188, 0.1137], ["C", "2i", 0.2086, 0.7858, 0.7073], ["C", "2i", 0.3053, 0.5216, 0.9378], ["C", "2i", 0.3102, 0.8327, 0.8], ["C", "2i", 0.3721, 0.6808, 0.0175], ["C", "2i", 0.3959, 0.1569, 0.2665], ["C", "2i", 0.4435, 0.2277, 0.4504], ["C", "2i", 0.487, 0.1372, 0.1831], ["C", "2i", 0.5127, 0.2053, 0.3579], ["O", "2i", 0.0003, 0.1906, 0.0417], ["O", "2i", 0.1062, 0.1939, 0.8715], ["O", "2i", 0.2082, 0.1262, 0.2516], ["O", "2i", 0.3218, 0.681, 0.1028], ["O", "2i", 0.2931, 0.7671, 0.6307], ["O", "2i", 0.3802, 0.0915, 0.0981], ["Cl", "2i", 0.0202, 0.7334, 0.4286], ["Cl", "2i", 0.3534, 0.285, 0.6862]], "relaxed_in": "r²SCAN+rVV10", "starting_structure": "a measured one from the Crystallography Open Database"}, "ground_state": {"method": "r²SCAN+rVV10", "program": "our DFT code", "energy_above_hull_meV_per_atom": 298, "magnetic_order": "none"}, "notes_on_the_results": {"notes": ["The remaining notes are on the crystal's structure and ground state.", "The crystal's relaxation moved far from the starting structure.", "Its volume ends 6% smaller than in the measured structure from which it began. The calculation leaves out thermal and zero-point expansion."]}, "run_times": {"this_property": ["Our DFT code, r²SCAN+rVV10 single point with Bader charges (68 atoms, 75 k-points): 96 s on 16 vCPUs (Intel Xeon)."]}}